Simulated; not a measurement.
{"formula": "PdBi", "space_group": "P6_3/mmc", "property": "Raman spectrum", "method": {"name": "harmonic modes at Γ, from force constants by perturbation theory in r²SCAN", "program": "The DFT code, with our own scripts for the modes and their symmetries", "known_error": "In our tests on 8 metals, half of 23 measured Raman lines were met within 2.1%, but three were 13 to 15% off."}, "notes": ["The lines' areas aren't calculated.", "The k-points can move a metal's low modes far: in our tests a denser mesh raised one by half in one metal, and made a large imaginary one real in another.", "The vibrations are calculated without spin–orbit coupling, which can shift them with such heavy atoms."], "caution": "Some of these results are doubtful; see the notes after them.", "structure": {"cell": {"a": 4.265, "c": 5.747}, "sites": [["Pd", "2a", 0, 0, 0], ["Bi", "2c", "1/3", "2/3", 0.25]], "relaxed_in": "r²SCAN", "starting_structure": "a measured one from the Crystallography Open Database"}, "values": {"lines_allowed_by_symmetry": 1, "strongest_line_cm-1": 87, "strongest_line_percent_of_area": null, "strongest_line_efficiency_1e-9_per_cm_per_sr": null, "total_efficiency_1e-9_per_cm_per_sr": null, "lines": [{"frequency_cm-1": 87, "symmetry": "E2g", "kinetic_energy_and_motion": "Bi 100%"}], "optical_modes_by_where_symmetry_allows_them": {"Raman": "E2g", "infrared": "A2u + E1u", "neither Raman nor infrared": "B1g + B2u + E2u"}}, "ground_state": {"method": "r²SCAN", "program": "dft", "energy_above_hull_meV_per_atom": 0, "magnetic_order": "none"}, "notes_on_the_results": {"notes": ["In r²SCAN the crystal has no gap, so any laser would be in resonance.", "A separate calculation of its harmonic spectrum, by frozen waves, found no imaginary mode at its own wavevectors."]}, "run_times": {"this_property": ["r²SCAN DFPT Γ-point phonons with their ground state (4 atoms, 3,072 k-points): 3.5 min on 16 vCPUs (AMD EPYC)."]}}